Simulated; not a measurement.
{"formula": "SrIrZn2", "space_group": "R3m", "property": "electric field gradients and quadrupole couplings", "method": {"name": "r²SCAN", "program": "dft", "known_error": "These runs use's own PAW data, which differ from the ground state's."}, "notes": ["The gradients are for atoms at rest. Vzz is the tensor's principal value of largest size. A coupling is the size of eQVzz/h, for the isotope's tabulated quadrupole moment Q (Stone, IAEA, INDC(NDS)-0833, 2021). A site's number counts its element's sites in the structure's order.", "Spin–orbit coupling is left out, which can move the gradients at and beside Ir. In our tests it moved some heavy elements' by next to nothing, and Bi's in Bi₂Se₃ by over half."], "caution": "Some of these results are doubtful; see the notes after them.", "structure": {"cell": {"a": 4.355, "c": 16.134}, "sites": [["Sr", "3a", 0, 0, 0], ["Ir", "3a", 0, 0, 0.1901], ["Zn", "3a", 0, 0, 0.5215], ["Zn", "3a", 0, 0, 0.8128]], "relaxed_in": "r²SCAN", "starting_structure": "a calculated one from the Alexandria database"}, "values": {"sites": {"Sr": {"Vzz_1e21_V_per_m2": -8.58, "asymmetry": 0.0, "isotope": "87Sr", "quadrupole_coupling_size_MHz": 63.3, "highest_NQR_line_MHz": 10.5}, "Ir": {"Vzz_1e21_V_per_m2": 18.5, "asymmetry": 0.0, "Vzz_axis": "along c", "isotope": "191Ir", "quadrupole_coupling_size_MHz": 365, "highest_NQR_line_MHz": 182}, "Zn1": {"Vzz_1e21_V_per_m2": 9.49, "asymmetry": 0.0, "isotope": "67Zn", "quadrupole_coupling_size_MHz": 28.0, "highest_NQR_line_MHz": 8.4}, "Zn2": {"Vzz_1e21_V_per_m2": 8.91, "asymmetry": 0.0, "isotope": "67Zn", "quadrupole_coupling_size_MHz": 26.3, "highest_NQR_line_MHz": 7.89}}}, "ground_state": {"method": "r²SCAN", "program": "dft", "energy_above_hull_meV_per_atom": 30, "magnetic_order": "none"}, "notes_on_the_results": {"notes": ["By Löwdin's projections in the DFT code, Ir's d orbitals hold 8.58 electrons, and dxy + dx²−y² − (dxz + dyz)/2 − dz² is −0.10, with z along the axis of Vzz. These counts move charge from anions to cations, so they compare only between sites with like neighbours, and to about 0.03 electron. A positive imbalance makes Vzz more positive, but uneven p orbitals, which aren't counted, often outweigh it.", "The gradient at Ir is less sure than the known error says.", "At Sr, Zn1 and Zn2, a coarser mesh of k-points may change the gradient by up to a quarter, or by 0.04 × 10²¹ V/m² where it is small."]}, "run_times": {"this_property": ["r²SCAN single point with electric field gradients (4 atoms, 12,544 k-points): 4.3 min on 4 vCPUs (Intel Xeon).", "r²SCAN single point with electric field gradients on a coarser k-mesh as a check (4 atoms, 5,324 k-points): 90 s on 4 vCPUs (Intel Xeon).", "r²SCAN single point (4 atoms, 2,560 k-points): 23 s on 4 vCPUs (Intel Xeon).", "Together these used 25 vCPU-minutes."]}}